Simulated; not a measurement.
{"formula": "C14H14N8NiO2", "space_group": "P2_1/c", "property": "band gap", "method": {"name": "HSE06, without phonons or spin–orbit coupling", "program": "dft", "known_error": "In our tests on 44 magnetic insulators of 3d metals, HSE06 missed the measured gap, mostly an edge of absorption, by 0.7 eV on average, and was usually too wide."}, "notes": ["Excitations within a partly filled d shell can absorb light far below this gap.", "The remaining notes are on the crystal's structure and ground state.", "r²SCAN makes azides too stable beside N₂. So an azide can seem stable though the real one would release energy by giving off N₂.", "r²SCAN+rVV10 can choose the wrong magnetic order, or give one to a crystal that really has none."], "caution": "The crystal's structure or ground state is in some doubt; see the notes after the results.", "structure": {"cell": {"a": 11.571, "b": 8.268, "c": 7.712, "beta": 93.9}, "sites": [["Ni", "2a", 0, 0, 0], ["C", "4e", 0.1226, 0.181, 0.5219], ["C", "4e", 0.203, 0.0642, 0.4844], ["C", "4e", 0.2409, 0.115, 0.9366], ["C", "4e", 0.3059, 0.1113, 0.4163], ["C", "4e", 0.326, 0.2234, 0.8957], ["C", "4e", 0.3715, 0.685, 0.904], ["C", "4e", 0.3921, 0.5108, 0.8628], ["O", "4e", 0.4752, 0.0322, 0.2851], ["N", "4e", 0.0507, 0.5985, 0.2729], ["N", "4e", 0.079, 0.7213, 0.2133], ["N", "4e", 0.1099, 0.6606, 0.6444], ["N", "4e", 0.1391, 0.1614, 0.9947], ["H", "4e", 0.0417, 0.1461, 0.5736], ["H", "4e", 0.1832, 0.5618, 1.0047], ["H", "4e", 0.2522, -0.014, 0.9211], ["H", "4e", 0.291, 0.7235, 0.833], ["H", "4e", 0.3599, 0.7011, 0.0423], ["H", "4e", 0.4055, 0.1796, 0.8457], ["H", "4e", 0.4431, 0.7412, 0.3651]], "relaxed_in": "r²SCAN+rVV10", "starting_structure": "a measured one from the Crystallography Open Database"}, "values": {"band_gap_eV": 2.89, "gap_type": "direct", "valence_top_at": "Γ", "conduction_bottom_at": "Γ", "least_direct_gap_eV": 2.89}, "ground_state": {"method": "r²SCAN+rVV10", "program": "dft", "energy_above_hull_meV_per_atom": 283, "band_gap_eV": 1.85, "magnetic_order": "ferromagnetic", "kind_of_order_is_decided_in_this_method": false}, "notes_on_the_results": {"notes": ["Both edges belong to the majority spin.", "The remaining notes are on the crystal's structure and ground state.", "Its volume ends 7% smaller than in the measured structure from which it began. The calculation leaves out thermal and zero-point expansion.", "The magnetic order is undecided, since the lowest states are too close to rank with confidence."]}, "run_times": {"this_property": ["HSE06 single point with band energies (78 atoms, 12 k-points, bands at 6 k-points, spin-polarised): 80 s on 32 vCPUs (AMD EPYC)."]}}